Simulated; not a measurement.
{"formula": "In2Te2Se", "space_group": "Cc", "property": "point defect", "of": {"defect": "interstitial Te"}, "method": {"name": "HSE06 supercell at one k-point, with the atoms held where r²SCAN+rVV10 left them after a search in PBEsol, and corrected for its size", "program": "VASP 6.6.1, with our DFT code for the band gap and the permittivities, and pydefect 0.10.1 for the correction", "known_error": "This sort of defect wasn't checked systematically, but donors' levels deeper than 0.1 eV were 0.3 eV from measured ones on average, and anion vacancies' 0.5 eV."}, "notes": ["Charges from +2 to −2 were calculated, in a supercell of 50 atoms whose images lie 12.2 Å apart. There, at one mean-value k-point, away from Γ, VASP relaxed 22 defect structures with PBEsol, and then, with r²SCAN+rVV10, the best at each charge that the defect held. A relaxation stops, often at its first step in the second functional, once it is predicted to gain under 4 meV more in the first or 8 meV in the second, and that gain is counted. One that runs out of steps may have up to 50 meV left. The size correction (after Kumagai and Oba) uses a static permittivity of 10.8 to 15.1 by axis.", "Each charge's spin was chosen at a k-point that splits degenerate levels, and in PBEsol unless another came close there, so a higher one may be the true one. Only its likeliest places were calculated, so a lower one may have been missed. Only the nearest neighbours are listed, so longer bonds may be left out.", "The remaining notes are on the crystal's structure and ground state.", "The gap in r²SCAN+rVV10 is typically 20 to 30% too narrow, by our tests.", "With spin–orbit coupling a gap in r²SCAN+rVV10 is usually too narrow, so it needn't be nearer the real one than the gap without."], "values": {"host_band_gap_eV": 1.69, "stable_charges": [2, 1, 0], "transition_levels": [{"charges": "+2/+1", "above_valence_band_eV": 0.41, "below_conduction_band_eV": 1.28}, {"charges": "+1/0", "above_valence_band_eV": 0.76, "below_conduction_band_eV": 0.93}]}, "structure": {"cell": {"a": 7.445, "b": 12.829, "c": 7.536, "beta": 109.44}, "sites": [["In", "4a", 0, 0.0895, 0], ["In", "4a", 0.046, 0.2575, 0.5094], ["Te", "4a", 0.1494, 0.2773, 0.9034], ["Te", "4a", 0.1939, 0.076, 0.3937], ["Se", "4a", 0.1397, 0.4185, 0.3629]], "relaxed_in": "r²SCAN+rVV10", "starting_structure": "a calculated one, made by putting other elements into a structure from the Materials Project or the Crystallography Open Database and relaxing it with the learned potential PET-OMat"}, "ground_state": {"method": "r²SCAN+rVV10", "program": "our DFT code", "energy_above_hull_meV_per_atom": 11, "magnetic_order": "none"}, "notes_on_the_results": {"notes": ["VASP then ran HSE06 on six of the defect's structures and on the perfect cell, with the atoms held. Those are the states that were stable in r²SCAN or might become so, and the hybrid hasn't tested any other charge. The valence-band top is the perfect cell's highest level, moved by r²SCAN's step from its k-point to the true top, and the gap of 1.7 eV is HSE06's by our DFT code. These values leave out spin–orbit coupling, which narrows the ground state's gap by 0.17 eV.", "As the Fermi level rises through the gap, the defect's charge goes from +2 to +1, then 0. (+2/+1) lies 0.41 eV above the valence-band top and 1.28 eV below the conduction-band bottom. (+1/0) lies 0.76 eV above the valence-band top and 0.93 eV below the conduction-band bottom. No negative state was found to be stable in the gap (though the crossing (0/−2) lies only 0.12 eV inside the conduction band).", "Counting from the valence-band top, the study from r²SCAN+rVV10's energies, in the same gap, has (+2/+1) at 0.30 eV; (+1/0) at 0.73 eV.", "At a charge of 0, it has 2 Se at 2.79 to 2.87 Å, 2 In at 3.01 to 3.22 Å and 2 Te at 3.53 to 3.58 Å, and one Se atom has moved 1.0 Å away from it. At a charge of +1, with one unpaired electron and 60% of the atoms' spin on one Te, it has 2 Se at 2.74 to 2.85 Å and 2 Te at 3.35 to 3.48 Å, and one Se atom has moved 1.1 Å away from it. At a charge of +2, it has 2 Se at 2.76 to 2.80 Å and 1 Te at 2.88 Å, and one Se atom has moved 0.8 Å away from it."]}, "run_times": {"this_property": ["Our DFT code, r²SCAN single point, 2 runs (10 atoms): 18 s (3×3×3 k-mesh) and 29 s (5×5×5 k-mesh) on 4 vCPUs.", "Our DFT code, r²SCAN single point with band energies, 3 runs (10 atoms): from 8 s (3×3×3 k-mesh, bands at 5 k-points) to 52 s (3×3×3 k-mesh, bands at 76 k-points) on 4 vCPUs, summing to 79 s.", "Our DFT code, HSE06 single point with band energies (10 atoms, 60 k-points, bands at 3 k-points): 2.7 min on 32 vCPUs (Intel Xeon).", "Our DFT code, r²SCAN DFPT Γ-point phonons, permittivity and Born charges with their ground state (10 atoms, 84 k-points, 135-point k-mesh for the density and further k-points of its own for the field's response): 7.0 min on 4 vCPUs (AMD EPYC).", "pydefect, finite-size charge corrections, 26 runs: 2 to 3 s each on 4 vCPUs, summing to 61 s.", "Its runs, timed or not, include those on the perfect crystal, and the semilocal search for the defect's structures."]}}